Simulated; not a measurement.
{"formula": "Zr2MnFe", "space_group": "Fm-3m", "property": "relaxed structure and formation energy", "method": {"name": "r²SCAN", "program": "dft", "known_error": "On magnetic metals in our tests, it missed measured formation enthalpies by 0.08 eV per atom and volumes by 2% on average. Its competing phases and elements may have used any of our builds. Put on one zero, their energies agreed within 0.13 meV per atom in nine of ten, but about one magnetic run in fifty ended in another state."}, "notes": ["A learned potential took the relaxation's first steps, and DFT finished it. No distortion of lower symmetry was looked for, except any that an order of spins or orbitals brings, so the crystal may be unstable against one.", "The hull is built from a list of measured and predicted phases of these elements, in the same method. Most of those were relaxed by a learned potential and then loosely by DFT, which in a few left the potential's cell as it was.", "In our tests the cohesive energies of 22 transition metals missed by 0.4 eV per atom on average, and a compound carries its elements' errors in proportion.", "The states at the Fermi level are averaged over about 0.1 eV.", "The formation energy is relative to ω-Zr (lower in r²SCAN than its usual form), antiferromagnetic δ-Mn (lower in r²SCAN than its usual form) and ferromagnetic bcc Fe.", "Our list of phases has no other structure of this formula, so none was compared.", "r²SCAN puts the magnetic metals Cr, Fe and Co too low in energy beside many of their compounds, so one that has been made can seem unstable, most of all where that element is among its competing phases. In our tests, the formation energies of CoSb, Co₂P, Zr₂Co, HfCo₂, FeGe, FeSi and Cr₃Si lay about 0.1 to 0.2 eV per atom above measured ones, but those of Pt's alloys with Cr or Fe (CrPt₃, FePt, FePt₃ and Fe₃Pt) lay about as far below.", "r²SCAN can give a metal moments that are too large, or that the real one lacks, and can choose the wrong order."], "structure": {"cell": {"a": 6.596}, "sites": [["Zr", "8c", 0.25, 0.25, 0.25], ["Mn", "4a", 0, 0, 0], ["Fe", "4b", 0.5, 0.5, 0.5]], "relaxed_in": "r²SCAN", "before_relaxation": {"source": "a calculated one from the Alexandria database", "space_group": "Fm-3m", "cell": {"a": 6.363}, "sites": [["Zr", "8c", 0.25, 0.25, 0.25], ["Mn", "4a", 0, 0, 0], ["Fe", "4b", 0.5, 0.5, 0.5]]}}, "values": {"formation_energy_eV_per_atom": -0.013, "energy_above_hull_meV_per_atom": 126, "cohesive_energy_eV_per_atom": 4.83, "band_gap_eV": 0.0, "states_at_fermi_level_per_eV_per_atom": 1.08, "unenhanced_sommerfeld_coefficient_mJ_per_K2_per_mol_of_atoms": 2.56, "density_g_per_cm3": 6.79, "volume_Å3_per_atom": 17.93, "magnetic_order": "ferrimagnetic", "kind_of_order_is_decided_in_this_method": true, "net_moment_μB_per_formula_unit": 3.79, "dimensions_of_bonding": 3, "is_polar": false, "nearest_neighbours_Å": {"Zr–Fe": 2.86, "Zr–Mn": 2.86}, "neighbours": {"Zr": "4 Mn at 2.86 Å, 4 Fe at 2.86 Å and 6 Zr at 3.30 Å", "Mn": "8 Zr at 2.86 Å and 6 Fe at 3.30 Å", "Fe": "8 Zr at 2.86 Å and 6 Mn at 3.30 Å"}, "lowest_mixture_of_other_formulas": [{"formula": "ZrFe2", "space_group": "Fd-3m", "share_of_atoms": 0.375, "formation_energy_eV_per_atom": -0.199, "structure_is_from": "the Materials Project"}, {"formula": "ZrMn2", "space_group": "P6_3/mmc", "share_of_atoms": 0.375, "formation_energy_eV_per_atom": -0.171, "structure_is_from": "the Materials Project"}, {"formula": "Zr", "share_of_atoms": 0.25}], "energy_above_that_mixture_meV_per_atom": 126}, "run_times": {"relaxation_and_ground_state": ["The learned potential PET-OMat, first guess at the structure, which DFT may not use (4 atoms): 14 s on 4 vCPUs (AMD EPYC).", "r²SCAN single point, 3 runs (4 atoms, spin-polarised): from 9 s (8×8×8 k-mesh, light settings) to 15 s (9×9×9 k-mesh, light settings) on 4 vCPUs (Intel Xeon), summing to 34 s.", "r²SCAN relaxation (4 atoms, 9×9×9 k-mesh, spin-polarised, 6 steps): 13 s on 4 vCPUs (Intel Xeon).", "r²SCAN relaxation, 4 runs (spin-polarised): from 9 s (4 atoms, 14×14×14 k-mesh, 4 steps) to 55 s (16 atoms, 128 k-points, 7 steps) on 16 vCPUs, summing to 1.8 min.", "r²SCAN single point, 12 runs (spin-polarised): from 6 s (4 atoms, 9×9×9 k-mesh, light settings) to 47 s (8 atoms, 576 k-points) on 4 vCPUs (Intel Xeon), summing to 4.6 min.", "r²SCAN single point, 4 runs (16 atoms, spin-polarised): from 13 s (216 k-points, light settings) to 20 s (324 k-points) on 16 vCPUs (Intel Xeon), summing to 66 s.", "r²SCAN single point with band energies (4 atoms, 14×14×14 k-mesh, bands at 108 k-points, spin-polarised): 24 s on 4 vCPUs (Intel Xeon).", "Together these used 70 vCPU-minutes."]}}